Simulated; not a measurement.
{"formula": "SrHfF6", "space_group": "Cmme", "property": "orbital make-up of the electronic states", "method": {"name": "r²SCAN, with Löwdin's projections of the states", "program": "our DFT code", "known_error": "In our tests on 61 crystals, our DFT code and VASP agreed within 0.05 eV on a centre and 1 point on a share nine times in ten, but another choice of orbitals often changes a share by 10 to 60% of itself, and typically moves a centre by 0.1 eV, or by 0.3 for an early metal's d and 0.7 for a metal's p."}, "notes": ["Our DFT code projects the states on free atoms' orbitals, made orthogonal by Löwdin's method, and our own script averages over energy, so counts and shares are approximate.", "A shell's centre is the mean energy of the middle 80% of its filled states, over all its element's atoms, and its marks are the means around their 10% and 90% points. Its count includes its share of the bonds, so a formally empty shell has one too.", "What a shell has below the lowest energy that is counted, as in the 2s bands of N, O and F, is left out, so its count can be short.", "Energies are from the valence-band top, and states are counted down to −12 eV. A shell may have gaps between its marks, so its centre is a mean and needn't be a level. Weight in a distant band can pull a mark far out, and the centre too.", "The shares of the highest filled and the lowest empty state are means over any states that are degenerate with them. Those within 0.3 eV can differ, since a flatter band nearby can outweigh that state.", "The rest of the states lies in shells that aren't named, such as most elements' outer s, or in no orbital, as between the atoms. Most metals' empty p shells aren't projected on, so their neighbours' counts and shares take in part of that weight.", "The empty d shell of Sr is projected on for the shares, and not for the counts.", "The d shell of Sr is wide enough to take in part of the neighbours' states, so its weight in the filled states can be too high.", "These states are calculated without spin–orbit coupling, which would split Hf 5d.", "The remaining notes are on the crystal's structure and ground state.", "The gap of a halide in r²SCAN is typically 25 to 35% too narrow, by our tests."], "structure": {"cell": {"a": 7.502, "b": 10.926, "c": 5.321}, "sites": [["Sr", "4g", 0, 0.25, 0.4527], ["Hf", "4a", 0.25, 0, 0], ["F", "8m", 0, 0.0756, 0.1535], ["F", "16o", 0.189, 0.1279, 0.7395]], "relaxed_in": "r²SCAN", "starting_structure": "a calculated one from the Open Quantum Materials Database"}, "values": {"filled_shells": {"Hf 5d": {"electrons_per_atom": 1.4, "centre_eV": -2.77, "lower_mark_eV": -3.6, "upper_mark_eV": -1.3}, "F 2p": {"electrons_per_atom": 5.6, "centre_eV": -1.54, "lower_mark_eV": -3.3, "upper_mark_eV": -0.4}}, "shares_within_0.3_eV_of_the_valence_band_top_percent": {"F 2p": 99, "the rest": 1}, "shares_within_0.3_eV_of_the_conduction_band_bottom_percent": {"Hf 5d": 80, "F 2p": 14, "Sr 4d": 3, "the rest": 3}, "shares_of_the_highest_filled_state_percent": {"F 2p": 99}, "shares_of_the_lowest_empty_state_percent": {"Hf 5d": 80, "F 2p": 15, "the rest": 5}}, "ground_state": {"method": "r²SCAN", "program": "our DFT code", "energy_above_hull_meV_per_atom": 0, "magnetic_order": "none"}, "run_times": {"this_property": ["Our DFT code, r²SCAN single point with density of states, 2 runs (16 atoms, 80 k-points, 891-point k-mesh for the density of states): 21 to 23 s each on 16 vCPUs (AMD EPYC).", "Of these, the runs added for the analysis of the shells (methods run: r²SCAN) used 5.6 vCPU-minutes.", "Of these, the runs added for the analysis of the band edges (methods run: r²SCAN) used 6.1 vCPU-minutes.", "A calculation may also rest on runs that weren't added for it."]}}